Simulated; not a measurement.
{"formula": "Sr6Sc2Al4O15", "space_group": "C2", "property": "point defect", "of": {"defect": "Li on Sr's site", "site": ["Sr", "4c", 0.1736, 0.5268, 0.4983]}, "method": {"name": "HSE06 supercell at one k-point, with the atoms held where r²SCAN left them after a search in PBEsol, and corrected for its size", "program": "VASP 6.6.1, with our DFT code for the band gap and the permittivities, and pydefect 0.10.1 for the correction", "known_error": "Only two deep acceptors' levels were checked, which were 0.06 and 0.13 eV deeper than measured; it binds localised holes less deeply than our study in r²SCAN, by up to 2 eV in the widest gaps."}, "notes": ["This Li has no valence electron left to give once the defect's charge is −1, so at +1 the further holes are on the host's atoms. Only the nearest neighbours are listed, so longer bonds may be left out.", "The remaining notes are on the crystal's structure and ground state.", "The gap in r²SCAN is typically 20 to 30% too narrow, by our tests."], "caution": "Some of these results are doubtful; see the notes after them.", "values": {"host_band_gap_eV": 5.78, "stable_charges": [1, -1], "transition_levels": [{"charges": "+1/-1", "above_valence_band_eV": 0.91, "below_conduction_band_eV": 4.87}]}, "structure": {"cell": {"a": 17.215, "b": 5.626, "c": 7.559, "beta": 91.33}, "sites": [["Sr", "2a", 0, 0, 0], ["Sr", "2b", 0, 0.9401, 0.5], ["Sr", "4c", 0.1621, 0.5464, 0.9722], ["Sr", "4c", 0.1736, 0.5268, 0.4983], ["Sc", "4c", 0.1583, 0.0263, 0.2489], ["Al", "4c", 0.0153, 0.5007, 0.2283], ["Al", "4c", 0.1923, 0.0352, 0.7552], ["O", "2a", 0, 0.4846, 0], ["O", "4c", 0.0549, 0.2225, 0.2779], ["O", "4c", 0.0707, 0.6064, 0.6894], ["O", "4c", 0.0874, 0.7222, 0.2537], ["O", "4c", 0.1401, 0.03, 0.9535], ["O", "4c", 0.1616, 0.0296, 0.5303], ["O", "4c", 0.2383, 0.3012, 0.2278], ["O", "4c", 0.2472, 0.3006, 0.7664]], "relaxed_in": "r²SCAN", "starting_structure": "a guess, made by putting other elements into another crystal's structure, and relaxing or resizing it with learned potentials"}, "ground_state": {"method": "r²SCAN", "program": "our DFT code", "energy_above_hull_meV_per_atom": 0, "magnetic_order": "none"}, "notes_on_the_results": {"notes": ["Charges from +1 to −1 were calculated, in a supercell of 108 atoms whose images lie 11.7 Å apart. There, at one mean-value k-point, away from Γ, VASP relaxed twelve defect structures with PBEsol, and then, with r²SCAN, the best at each charge that the defect held. A relaxation stops, often at its first step in the second functional, once it is predicted to gain under 4 meV more in the first or 8 meV in the second, and that gain is counted. One that runs out of steps may have up to 50 meV left. The size correction (after Kumagai and Oba) uses a static permittivity of 13.2 to 18.2 by axis. Of three sites it is on the one that is lowest at a charge of −1, by 0.31 and 0.53 eV in PBEsol. Its other charges were started only there, and on another site its levels may differ. Of the four sites that Sr has, only three were calculated.", "VASP then ran HSE06 on three of the defect's structures and on the perfect cell, with the atoms held. Those are the states that were stable in r²SCAN or might become so, and the hybrid hasn't tested any other charge. The valence-band top is the perfect cell's highest level, moved by r²SCAN's step from its k-point to the true top, and the gap of 5.8 eV is HSE06's by our DFT code.", "As the Fermi level rises through the gap, the defect's charge goes from +1 to −1. (+1/−1) lies 0.91 eV above the valence-band top and 4.87 eV below the conduction-band bottom. It takes more than one electron at once (negative U), and there the charge 0 lies 0.21 eV higher.", "Counting from the valence-band top, the study from r²SCAN's energies, in the same gap, has (+1/0) unsettled at 0.33 eV; (0/−1) at 1.32 eV. That study's energy at a charge of 0 isn't plain r²SCAN's, whose self-interaction tends to spread a carrier. The trapped hole's energy is taken from its orbital, as calculated in the same structure without that carrier.", "At a charge of −1, it has 3 O at 1.84 to 2.13 Å, where Sr had 7 O at 2.35 to 2.85 Å (of which 4 O are now 3.38 to 3.67 Å away), and lies 0.9 Å off the site. At a charge of +1, it has 4 O at 2.01 to 2.57 Å, where Sr had 7 O at 2.35 to 2.85 Å (of which 4 O are now 2.96 to 3.62 Å away), and lies 1.0 Å off the site, and one O atom has moved 2.0 Å off its site, and two O have formed a bond of 1.53 Å.", "At a charge of +1, HSE06 leaves a force of 1.2 eV/Å, net of any in the perfect cell, on an atom, so that state might gain up to some tenths of an eV by relaxing. With self-interaction taken out, the study in r²SCAN traps a hole 1.32 eV from the valence-band top, at a charge of 0. Methods can differ by half an eV or more on such a carrier, even on one structure.", "HSE06 often makes so wide a gap too narrow, by a few tenths of an eV or, in the widest, by over 2 eV, so levels may lie further from one edge or both than is given, and one just inside the true gap may be missed."]}, "run_times": {"this_property": ["Our DFT code, r²SCAN single point (27 atoms, 24 k-points): 25 s on 4 vCPUs (Intel Xeon).", "Our DFT code, HSE06 single point with band energies (27 atoms, 15 k-points, bands at 2 k-points): 97 s on 16 vCPUs (Intel Xeon).", "Our DFT code, r²SCAN single point with band energies (27 atoms, 50 k-points, bands at 4 k-points): 13 s on 16 vCPUs (Intel Xeon).", "Our DFT code, r²SCAN DFPT Γ-point phonons, permittivity and Born charges with their ground state (27 atoms, 24 k-points, further k-points of its own for the field's response): 82 s on 16 vCPUs (Intel Xeon).", "pydefect, finite-size charge corrections, 23 runs: 2 to 4 s each on 4 vCPUs, summing to 59 s.", "Its runs, timed or not, include those on the perfect crystal, and the semilocal search for the defect's structures."]}}